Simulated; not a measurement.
{"material": "amorphous Ge₁₅Se₈₅", "nominal_atomic_percent": {"Ge": 15.0, "Se": 85.0}, "how_its_cells_were_made": "A learned potential (a NEP) cooled 6 melts of about 100 atoms (starting temperature 1200 K) at 0.7 K/ps, under 0.3 GPa, and another, PET-MAD, annealed them. VASP, in r²SCAN+rVV10 without spin, then relaxed each glass's atoms and volume at 0 K. The melts were cooled under a load, which was chosen to bring six trial glasses near their measured densities. So fast a quench leaves more disorder than a real glass has, and the composition may really crystallise or unmix.", "cell": "Number 5 of 6. One cell's values scatter about the glass's.", "atoms_in_the_cell": {"Ge": 15, "Se": 85}, "structure": {"method": "A learned potential's quench, last relaxed in r²SCAN+rVV10 by our DFT code.", "cubic_cell_side_angstrom": 14.621, "positions_angstrom": {"Ge": [[8.06, 7.96, 8.66], [3.64, 8.77, 14.21], [1.16, 13.08, 3.1], [1.5, 11.06, 5.3], [1.96, 12.07, 14.12], [0.04, 7.29, 10.56], [2.24, 7.81, 7.83], [8.65, 4.62, 13.75], [0.12, 0.55, 13.65], [1.67, 4.45, 8.95], [5.88, 2.3, 13.57], [10.51, 3.16, 6.48], [7.49, 11.79, 8.68], [10.39, 6.7, 0.51], [1.74, 3.57, 12.5]], "Se": [[13.03, 4.03, 1.84], [8.28, 2.29, 13.54], [3.45, 7.45, 1.54], [1.54, 9.74, 13.64], [8.07, 11.99, 13.48], [6.06, 11.56, 5.67], [1.5, 2.45, 5.9], [11.84, 10.74, 5.72], [11.58, 7.92, 8.77], [6.07, 2.72, 10.17], [11.84, 9.41, 2.34], [0.48, 4.04, 2.96], [7.39, 5.52, 11.98], [0.77, 6.26, 3.73], [7.25, 7.48, 5.28], [11.17, 12.42, 4.27], [14.39, 12.82, 13.62], [7.69, 14.17, 3.75], [5.0, 4.53, 13.73], [2.94, 12.55, 1.62], [4.98, 1.25, 11.63], [1.05, 7.52, 1.82], [6.3, 6.32, 8.5], [0.09, 6.72, 12.91], [2.1, 8.39, 10.12], [8.28, 11.99, 6.47], [9.11, 8.2, 6.53], [10.8, 13.11, 0.1], [3.78, 11.7, 9.31], [11.34, 11.91, 7.72], [9.97, 8.85, 14.14], [3.06, 4.64, 10.86], [1.67, 2.16, 8.22], [5.16, 10.47, 0.25], [12.78, 2.82, 7.14], [10.97, 4.05, 9.95], [9.44, 4.48, 8.14], [6.26, 10.59, 12.77], [6.6, 9.71, 9.41], [12.98, 13.54, 7.33], [3.63, 13.11, 12.81], [14.18, 4.45, 12.76], [14.42, 0.33, 2.54], [9.48, 0.96, 6.32], [5.15, 1.64, 4.42], [9.23, 12.71, 10.04], [2.94, 5.61, 7.33], [2.28, 13.3, 5.2], [12.01, 7.06, 2.24], [11.19, 14.57, 12.81], [5.04, 0.95, 0.72], [6.55, 10.78, 3.51], [8.67, 0.93, 2.18], [1.28, 1.35, 11.75], [13.03, 9.04, 10.21], [7.86, 13.56, 11.75], [3.58, 3.29, 5.21], [8.34, 5.71, 1.21], [6.3, 12.84, 2.35], [4.62, 7.87, 12.18], [3.11, 9.39, 4.78], [11.94, 2.07, 9.23], [8.4, 9.47, 1.1], [7.93, 1.47, 9.54], [9.77, 7.35, 10.22], [1.28, 1.28, 0.97], [0.44, 10.59, 7.36], [10.28, 4.54, 4.55], [6.94, 7.82, 12.67], [2.87, 3.91, 14.56], [12.35, 14.36, 5.22], [10.83, 14.62, 1.85], [0.15, 8.34, 6.81], [10.97, 5.09, 13.47], [9.73, 9.91, 3.14], [14.13, 5.44, 9.16], [4.02, 9.13, 6.92], [7.36, 1.41, 7.2], [11.26, 3.02, 3.02], [12.57, 1.54, 13.74], [5.51, 13.13, 8.54], [2.62, 13.16, 10.69], [5.7, 2.58, 2.37], [14.6, 11.08, 3.48], [6.87, 5.45, 6.37]]}}, "density": {"method": "The volume that VASP's r²SCAN+rVV10 gave after the learned potential's quench.", "known_error": "It was about 4% under the measured density in 32 chalcogenide glasses and films.", "g_per_cm3": 4.15}, "thermal_conductivity": {"method": "Calculated by the harmonic theory of Allen and Feldman, in r²SCAN+rVV10 without spin, by our plane-wave PAW DFT code. That relaxed the cell's atoms again at its volume, to 0.003 eV/Å, and found its force constants by perturbation theory, at 300 eV and Γ. They were interpolated to 4×4×4 wavevectors, with the long-ranged forces of the Born charges. A mode's diffusivity sums its couplings to the others by the heat flux, and we gave that sum's delta function a Gaussian's standard deviation of 0.37 meV, which is four spacings of the lower half of the modes. The modes have Bose–Einstein statistics, and the structure is frozen at every temperature. Anharmonicity, the long free paths of sound waves, any electrons' heat and a film's interfaces are left out.", "known_error": "It usually reads low, and it failed its check on changes. For about 35 chalcogenide glasses and films at room temperature, it gave a median of about 0.75 of the measured value, and 0.6 to 1.15 for eight in ten. Most bulk selenides read about 0.7, as did Ge₂Sb₂Te₅, the best-measured film, while one laboratory's films and two Te-rich glasses mostly read high. It followed the changes among bulk Ge–Ga–Se glasses, but among like tellurides it did worse than assuming none. Other temperatures are unchecked, and many such glasses soften or crystallise below 600 K.", "at_300_k_w_per_m_k": 0.134, "along_x_y_and_z_at_300_k_w_per_m_k": [0.13, 0.139, 0.135], "by_temperature_w_per_m_k": {"100 K": 0.122, "150 K": 0.129, "200 K": 0.132, "250 K": 0.134, "300 K": 0.134, "400 K": 0.135, "500 K": 0.136, "600 K": 0.136}}, "dielectric_response": {"method": "Perturbation theory in r²SCAN+rVV10 by our DFT code, on one shifted k-point, with the ions' part from the harmonic modes at Γ. One soft mode can dominate that part in a cell.", "known_error": "These weren't checked against measurements, and defect levels in a quenched cell's gap can inflate them. In 99 chalcogenide cells the electronic constant was a median 6% above that of a method in VASP, and the static one 9%.", "electronic_dielectric_constant": 6.71, "static_dielectric_constant": 8.52, "mean_born_charges_e": {"Ge": 2.39, "Se": -0.42}}, "run_times": ["r²SCAN+rVV10 relaxation, perturbation theory with a field and Allen–Feldman sums in our DFT code (100 atoms): 1,270 s on 16 vCPUs (AMD EPYC)."]}